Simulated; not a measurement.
{"formula": "BaYAgS3", "space_group": "Cmcm", "property": "Seebeck coefficient against doping and temperature", "of": {"carriers": "electrons"}, "method": {"name": "Boltzmann equation at a constant relaxation time, on HSE06's bands with spin–orbit coupling, as our own script fitted them to its levels and r²SCAN's", "program": "The DFT code and BoltzTraP2 26.3.1", "known_error": "In our only tests with gaps over 1 eV in r²SCAN, on three oxides and TiCoSb, whose gaps reach 2.2 eV, it fell short of all 14 measured coefficients, typically by a third. Our checks add no k-points between the lines that a note describes, so a value can occasionally be off by several times what they show, above all where many bands cross near an edge, as in a supercell."}, "notes": ["Each mass is that of one parabolic band with as many electrons and the same conductivity or Seebeck coefficient.", "The values without an axis are for grains of all orientations side by side.", "While one sign of carrier conducts, the coefficient depends on how the relaxation time changes with energy, and not on its length. The second set of values has scattering in proportion to the density of states, which in doped crystals missed measurements by more, nearly always falling short, and sometimes had the wrong sign.", "The highest power factor is sought among the dopings of 10¹⁷ to 10²¹ per cm³ that give the coefficient the carriers' own sign, and leave the Fermi level within 0.5 eV of the gap.", "Doping only moves the Fermi level in the static crystal's bands, which is crude at 10²¹ per cm³. Phonon drag and polarons are left out, and whether the crystal can be so doped or so heated isn't calculated.", "The remaining notes are on the crystal's structure and ground state.", "r²SCAN puts Cu's and Ag's filled d levels too high, so such a compound's gap is typically 0.6 to 1.1 eV too narrow, and can close."], "values": {"net_doping_per_cm3": [1e+18, 1e+19, 1e+20, 1e+21], "seebeck_coefficient_microvolt_per_K": {"300 K": [-451, -257, -96, -25], "600 K": [-543, -347, -164, -48], "900 K": [-599, -401, -212, -70]}, "seebeck_coefficient_with_scattering_by_density_of_states_microvolt_per_K": {"300 K": [-404, -213, -65, -8], "600 K": [-493, -297, -121, -20], "900 K": [-545, -348, -162, -33]}, "seebeck_coefficient_by_axis_microvolt_per_K": {"a": {"300 K": [-452, -259, -97, -27], "600 K": [-546, -350, -167, -54], "900 K": [-604, -406, -217, -79]}, "b": {"300 K": [-451, -257, -96, -18], "600 K": [-543, -346, -163, -34], "900 K": [-595, -398, -207, -49]}, "c": {"300 K": [-446, -252, -91, null], "600 K": [-535, -339, -156, -47], "900 K": [-589, -392, -203, -65]}}, "conductivity_over_relaxation_time_1e18_per_ohm_m_s": {"300 K": [0.042, 0.42, 4.1, 36], "600 K": [0.041, 0.41, 4.0, 35], "900 K": [0.04, 0.4, 3.9, 34]}, "conductivity_over_relaxation_time_by_axis_1e18_per_ohm_m_s": {"a": {"300 K": [0.068, 0.68, 6.7, 64], "600 K": [0.067, 0.67, 6.7, 63], "900 K": [0.067, 0.66, 6.6, 63]}, "b": {"300 K": [0.032, 0.32, 3.1, 25], "600 K": [0.031, 0.31, 3.0, 24], "900 K": [0.03, 0.3, 2.9, 22]}, "c": {"300 K": [0.027, 0.26, 2.4, null], "600 K": [0.025, 0.24, 2.3, 18], "900 K": [0.023, 0.23, 2.2, 18]}}, "fermi_level_above_the_conduction_band_bottom_eV": {"300 K": [-0.07, 0.0, 0.1, 0.45], "600 K": [-0.2, -0.07, 0.08, 0.44], "900 K": [-0.34, -0.16, 0.04, 0.43]}, "conductivity_mass_in_electron_masses": {"300 K": [0.67, 0.67, 0.69, 0.79], "600 K": [0.69, 0.69, 0.7, 0.8], "900 K": [0.71, 0.71, 0.72, 0.82]}, "seebeck_mass_in_electron_masses": {"300 K": [0.72, 0.72, 0.74, 0.82], "600 K": [0.74, 0.74, 0.75, 0.81], "900 K": [0.75, 0.76, 0.76, 0.8]}, "highest_power_factor_over_relaxation_time_1e10_W_per_m_K2_s": {"300 K": 3.9, "600 K": 11, "900 K": 20}, "doping_at_that_power_factor_per_cm3": {"300 K": 6e+19, "600 K": 2e+20, "900 K": 3e+20}, "seebeck_coefficient_at_that_power_factor_microvolt_per_K": {"300 K": -129, "600 K": -126, "900 K": -131}, "gap_of_these_bands_eV": 2.53}, "structure": {"cell": {"a": 4.131, "b": 13.728, "c": 10.35}, "sites": [["Ag", "4c", 0, 0.4682, 0.25], ["Ba", "4c", 0, 0.7462, 0.25], ["Y", "4a", 0, 0, 0], ["S", "4c", 0, 0.076, 0.25], ["S", "8f", 0, 0.3666, 0.05]], "relaxed_in": "r²SCAN", "starting_structure": "a calculated one from the Alexandria database"}, "ground_state": {"method": "r²SCAN", "program": "dft", "energy_above_hull_meV_per_atom": 0, "magnetic_order": "none"}, "notes_on_the_results": {"notes": ["The bands are r²SCAN's, corrected by a fit to HSE06's own levels at 38 k-points. Near the edges the fit misses a point that is left out of it by about 3 meV, on average.", "The bands have a gap of 2.53 eV, against a gap of 1.99 eV in r²SCAN with spin–orbit coupling.", "Within 0.3 eV of their bottom, the conduction bands have minima at the zone-boundary point k = (0, 1, 0) (one valley). Here k is in the reciprocal axes of the conventional cell. Valleys with a barrier of under 15 meV between them count as one. Where two bands cross, the interpolation can make the crossing look like a valley.", "The sums count the calculated bands' states within 1.2 eV of the band edges, with BoltzTraP2's limit on the Fermi function's argument (fd._FD_XMAX) set to 60. For the second set, our script finds the mean squared velocity at each energy in bins of 0.005 meV, on up to eight randomly shifted k-meshes.", "BoltzTraP2 interpolated the bands from 361 k-points that symmetry leaves distinct, and misses further points near the edges by about 1 meV. The crystal's lattice planes lie up to 10.4 Å apart, so each k-point near a band edge was put on a line of 12 across the zone, at right angles to those planes. As a check, the sums were repeated with lines of half as many, and with a Fourier series that is smoother from one line to the next, each time with other random shifts. That changes the given tables of Seebeck coefficients and conductivities by 5% or less, with a coefficient's size taken as at least 86 μV/K and at most 500. Any that it changes by over 5%, or doesn't give, is null, as is an axis's coefficient wherever its conductivity is. So is any mass or power factor that rests on one, or itself changes by over 10%, or whose best doping isn't settled."]}, "run_times": {"this_property": ["r²SCAN+SOC single point with band energies, 4 runs (12 atoms, 48 k-points): from 14 s (bands at 6 k-points) to 47 s (bands at 90 k-points) on 16 vCPUs (Intel Xeon), summing to 2.0 min.", "Gaussian-process model of a hybrid's correction to the bands, 3 runs: 1 to 2 s each on 4 vCPUs (AMD EPYC), summing to 4 s.", "HSE06+SOC single point with band energies, 2 runs (12 atoms, 12 k-points, light settings): 2.7 min (bands at 18 k-points) and 3.2 min (bands at 14 k-points) on 16 vCPUs (Intel Xeon).", "r²SCAN+SOC single point with band energies, 2 runs (12 atoms, 48 k-points): 72 s (bands at 103 k-points) and 1.7 min (bands at 104 k-points) on 16 vCPUs (Intel Xeon).", "BoltzTraP2, band interpolation and Boltzmann transport, 3 runs (12 atoms, 11 bands): from 9 s to 15 s (both of those: 361 irreducible k-points) on 4 vCPUs, summing to 34 s.", "BoltzTraP2, band interpolation and search for valleys (12 atoms, 11 bands, 160 irreducible k-points): 4 s on 4 vCPUs (AMD EPYC).", "Together these used 3.0 vCPU-hours."]}}